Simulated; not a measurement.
{"formula": "BaTiO3", "space_group": "P4mm", "property": "point defect", "of": {"defect": "Ni on Ti's site"}, "method": {"name": "HSE06 supercell at one k-point, with the atoms relaxed from where r²SCAN left them after a search in PBEsol, and corrected for its size, with r²SCAN's changes of energy in a larger supercell of 130 atoms", "program": "VASP 6.6.1, with our DFT code for the band gap and the permittivities, and pydefect 0.10.1 for the correction", "known_error": "Twelve levels of V to Ni in five semiconductors, none an oxide or halide, lay 0.2 eV too near the valence band on average and up to 0.75; those tests had no larger supercell and no relaxation in the hybrid."}, "notes": ["Charges from 0 to −4 were calculated, in a supercell of 60 atoms whose images lie 9.8 Å apart. There, at one mean-value k-point, away from Γ, VASP relaxed 28 defect structures with PBEsol, and then, with r²SCAN, the best at each charge that the defect held. A relaxation stops, often at its first step in the second functional, once it is predicted to gain under 4 meV more in the first or 8 meV in the second, and that gain is counted. One that runs out of steps may have up to 50 meV left. The size correction (after Kumagai and Oba) uses a static permittivity taken as 21 to over 200 by axis. In our DFT code's perturbation theory with r²SCAN a polar vibration is imaginary, at 129i cm⁻¹, so the crystal has no static permittivity of its own, and that vibration is taken as real and very soft.", "Only the nearest neighbours are listed, so longer bonds may be left out.", "In such a compound of Ti, HSE06's gap may be too wide as well as too narrow, and the levels' depths err with it.", "The remaining notes are on the crystal's structure and ground state.", "The gap in r²SCAN is typically 20 to 30% too narrow, by our tests."], "caution": "Some of these results are doubtful; see the notes after them.", "structure": {"cell": {"a": 3.972, "c": 4.113}, "sites": [["Ba", "1a", 0, 0, 0], ["Ti", "1b", 0.5, 0.5, 0.4819], ["O", "1b", 0.5, 0.5, 0.0391], ["O", "2c", 0.5, 0, 0.5222]], "relaxed_in": "r²SCAN", "starting_structure": "a measured one from the Crystallography Open Database"}, "values": {"host_band_gap_eV": 3.35, "stable_charges": [0, -2], "further_charges_may_be_stable": true, "transition_levels": [{"charges": "0/-2", "above_valence_band_eV": 0.4, "below_conduction_band_eV": 2.95}]}, "ground_state": {"method": "r²SCAN", "program": "our DFT code", "energy_above_hull_meV_per_atom": 0, "magnetic_order": "none"}, "notes_on_the_results": {"notes": ["By its imaginary polar vibration the perfect crystal would distort at 0 K, and these numbers are for the undistorted form.", "VASP then relaxed the perfect cell and four of the defect's structures in HSE06, on the same lattice. The perfect cell's atoms moved by up to 0.02 Å, which gained 0.09 eV, and the defect's structures were given the same moves beforehand. The valence-band top is the perfect cell's highest level, moved by r²SCAN's step from its k-point to the true top. The gap of 3.35 eV is HSE06's by our DFT code on r²SCAN's structure, plus the 0.04 eV by which relaxing widened it at the cell's k-point.", "With r²SCAN, VASP also relaxed the states that are stable or nearly so in a larger supercell, of 130 atoms whose images lie 12.6 Å apart, and corrected them likewise. That changed their energies by −0.01 eV at 0, +0.03 eV at −1 and +0.11 eV at −2. HSE06 wasn't run in that cell, and its energies at those charges are given the same changes.", "As the Fermi level rises through the gap, the defect's charge goes from 0 to −2. (0/−2) lies 0.40 eV above the valence-band top and 2.95 eV below the conduction-band bottom. It takes more than one electron at once, but there the charge −1 lies 0.08 eV higher, so near that a negative U isn't shown. No positive state was found to be stable in the gap.", "Counting from the valence-band top, the study from r²SCAN's energies, in HSE06's gap of 3.31 eV on r²SCAN's structure, has (0/−2) at 0.97 eV.", "At a charge of −2, with two unpaired electrons and 85% of the atoms' spin on one Ni, it has 6 O at 2.09 to 2.24 Å, where Ti had 6 O at 1.79 to 2.33 Å. At a charge of 0, it has 6 O at 1.81 to 2.18 Å, where Ti had 6 O at 1.79 to 2.33 Å.", "At a charge of −4 the run of a structure that isn't among the stable ones in r²SCAN didn't finish soundly, and is left out.", "The defect's own relaxation in HSE06 gained 0.09 eV at 0, 0.04 eV at −1 and 0.04 eV at −2.", "The following capture's numbers are only for information, and aren't settled, since one of its two states isn't counted as stable. At a charge of 0 the defect can capture an electron from the conduction-band bottom, which frees 2.87 eV. The atoms then move, by 3.0 amu^½ Å in mass-weighted distance, and give 1.60 eV to phonons, so the emission peaks at 1.27 eV. Of that relaxation, 0.46 eV is the correction for the cell's size, mostly for the ions' polarisation beyond it. The motion and its forces are only those within the cell. By the forces that set off that motion, the phonons' mean energy is 60 meV, and so the Huang–Rhys factor is 27. That makes the band 0.73 eV wide at half its height in the cold, and 0.81 eV at 300 K. The two states' parabolas cross 0.25 eV up, which is the classical barrier to capture without light. Any error in HSE06's gap passes into these energies. This capture is at the level (0/−1), 0.48 eV above the valence-band top and 2.87 eV below the conduction-band bottom. That isn't among the levels above, since the state at a charge of −1 misses being stable by 0.08 eV where it comes nearest. In that state, with one unpaired electron and 73% of the atoms' spin on one Ni, it has 6 O at 1.93 to 2.30 Å, where Ti had 6 O at 1.79 to 2.33 Å.", "Where Ni has a partly filled d or f shell, its levels are less sure, since its starting structures and spins are r²SCAN's, and a hybrid too can misplace such a shell. No run was made at a positive charge, since the search stops where PBEsol shows no level of the defect's own for more holes, so such a state isn't ruled out.", "Another form of this crystal is 2 meV per atom lower, so this one may be unstable to a distortion that this supercell can't hold."]}, "run_times": {"this_property": ["Our DFT code, r²SCAN single point (5 atoms, 128 k-points): 5 s on 4 vCPUs (AMD EPYC).", "Our DFT code, HSE06 single point (5 atoms, 128 k-points): 11 s on 16 vCPUs (AMD EPYC).", "Our DFT code, r²SCAN single point with band energies (5 atoms, 250 k-points, bands at 4 k-points): 5 s on 4 vCPUs (AMD EPYC).", "Our DFT code, r²SCAN DFPT Γ-point phonons, permittivity and Born charges with their ground state (5 atoms, 250 k-points, further k-points of its own for the field's response): 31 s on 4 vCPUs (Intel Xeon).", "pydefect, finite-size charge corrections, 32 runs: 2 to 3 s each on 4 vCPUs, summing to 74 s.", "Its runs, timed or not, include those on the perfect crystal, and the semilocal search for the defect's structures."]}}